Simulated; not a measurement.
{"step": "Ti(HI)N* → TiN* + HI*", "face": "TiN(100)", "about": "Part of a network of reactions for the thermal atomic layer deposition of TiN on itself. The slab was cut from the crystal at rev-vdW-DF2's lattice (a = 4.230 Å), and is 6.4 Å thick, with its lowest 50% of atoms held and N and Ti outermost. In rev-vdW-DF2 it had the lowest surface energy of 6 endings with the film's own formula, of 6 low-index faces that aren't polar, each in its smallest cell. In rev-vdW-DF2's tests of this slab with Cl, CO and an adatom, a finer k-mesh than the energies' moved an energy of adsorption by up to 0.03 eV (1.4%), a wider cell (where the site was the same) by 0.010 eV (0.5%), and more held layers by 0.12 eV (6.2%), where the percentages are of those energies' mean size. Its low work function can bring the program's warning of density in the vacuum, but 7.5 Å more vacuum moved the energies of NH₃, NH₂ and Br by under 0.001 eV (0.1% of their binding). Vibrations are taken on a rigid slab, so by the reduced mass the stretch of a bond to one of its N, other than H's, can be a quarter or more too low.", "method": "Plane-wave PAW DFT in our DFT code. rev-vdW-DF2 made the structures and vibrations, from starts that learned potentials proposed, and r²SCAN+rVV10, optB88-vdW and RPBE are single points on those structures. optB88-vdW is close kin to rev-vdW-DF2, so their agreement shows little, and RPBE has no dispersion, so it binds large fragments too weakly. A star marks what is adsorbed. Each fragment is alone in its cell on a clean face, where a film that grows is crowded and rough. Energies are electronic, with no zero-point energy unless they say so. The slab is Ti48N48, with its lowest 48 atoms held, in a cell of 1.07 nm² by 25 Å, with a dipole correction. Its k-mesh is 2×2 shifted for structures and 3×3 for energies, which are extrapolated from a Gaussian smearing of 0.2 eV. Each energy had a search for lower electronic states. rev-vdW-DF2's also tested for a magnet, and the other methods have spin only where it found one. Wavenumbers are with the slab held still, so by the reduced mass the stretch of a bond to one of its atoms is too low, by up to about half where that atom is much the lighter. Reactants and products are each at their lowest found, and apart, from runs that aren't among those timed here. Atoms count as bonded within 1.22 times the sum of their covalent radii plus 0.1 Å, and hollows of different stacking aren't told apart.", "search": "The learned potential PET-MAD began 18 scans and 40 guesses with the bonds half made, and refined the lowest, which it also tried at 24 other places. Another learned potential climbed from 32 copies of the lowest tops. DFT tried 2 of the lowest paths, and a lower one may exist. Moves between sites and conformers are taken to be faster than the step. One calculator jumped between all these structures, which is the likely cause of any warning on its trajectory's energy.", "known_errors": ["Against 15 barriers of small molecules on Ru, Rh, Ir and NiAl, derived from measurements (three are those of functionals that match molecular beams, one of them RPBE), the mean absolute error was 0.41 eV (46% of the mean size) in rev-vdW-DF2, 0.50 (55%) in r²SCAN+rVV10, 0.35 (39%) in optB88-vdW and 0.16 (18%) in RPBE. On average rev-vdW-DF2 put the 7 from the gas 0.56 eV (77%) too low, the 5 splittings on the surface 0.29 eV (31%) too low and the 3 recombinations 0.28 eV (22%) too high. In rev-vdW-DF2, 29 differences between them of over 0.2 eV (0.87 on average) were 58% off, and 86% had the right sign. So rev-vdW-DF2 missed our pass mark (0.2 eV and 25%, with differences under 50% off and 85% right in sign). RPBE met it. Trends between faces are barely tested. No measured case had a halogen, a precursor or a large ligand, or was on Mo or a silicide.", "In all 26 whole reactions that were checked against tabulated enthalpies (of metal halides, carbonyls and RuO₄), all four methods put the way from the gaseous precursor to the film too far uphill, by a mean 1.6 to 1.9 eV a molecule (47% to 57% of the mean size). Their spread doesn't show this error, and how it's shared among the steps is unknown.", "A random 162 steps were searched again on PET-MAD alone, about three times as hard and from another seed. In rev-vdW-DF2 its top was over 0.1 eV lower (about 14% of a typical barrier) in 24, and that much higher in 11. Only 10 of the lower ones were converged saddles that lead to the products, and those were at most 0.5 eV lower.", "As a test of the program alone, VASP made r²SCAN+rVV10 single points on the same structures for 1099 steps of smaller fragments without spin. Its barriers differed from our DFT code's by a mean 0.004 eV (0.6% of their mean size), and by at most 0.03."], "outcome": "The top is a saddle that was converged on DFT's forces, with a negative curvature along its mode. DFT relaxations from its two sides gave the structures before and after it. Those could stop at 0.05 eV/Å, so either may be a shelf and no true minimum.", "top_above_the_reactants_eV": {"rev-vdW-DF2": 0.33, "r²SCAN+rVV10": 0.38, "optB88-vdW": 0.33, "RPBE": 0.41, "range": "0.08 eV, 22% of their mean size (0.05 eV without RPBE)"}, "reaction_energy_eV": {"rev-vdW-DF2": 0.41, "r²SCAN+rVV10": 0.45, "optB88-vdW": 0.41, "RPBE": 0.5, "range": "0.09 eV, 20% of their mean size (0.04 eV without RPBE)", "signs": "agree"}, "rates": {"about": "By transition-state theory, at kT/h over the highest in free energy of the top and the two sides, with no tunnelling, diffusion or count of equivalent paths. Where two fragments meet, a constant is per site, and is to be multiplied by both coverages. The adsorbate's atoms vibrate harmonically on a rigid slab, with imaginary modes and those under 50 cm⁻¹ raised to that, which understates the entropy of what is loosely bound.", "°C": [200, 300, 400], "forward": {"rev-vdW-DF2_zero_point_change_to_the_top_eV": 0.02, "rev-vdW-DF2_prefactor_over_the_top_at_300_°C_per_s": "4.6e+12", "log10_rate_constant_per_s": {"rev-vdW-DF2": [8.8, 9.6, 10.1], "r²SCAN+rVV10": [8.4, 9.2, 9.7], "optB88-vdW": [8.9, 9.6, 10.1], "RPBE": [7.8, 8.8, 9.4], "range": [1.1, 0.8, 0.7], "range_without_RPBE": [0.5, 0.4, 0.4]}}, "backward": {"rev-vdW-DF2_zero_point_change_to_the_top_eV": -0.01, "rev-vdW-DF2_prefactor_over_the_top_at_300_°C_per_s": "1.5e+12", "log10_rate_constant_per_s": {"rev-vdW-DF2": [13.0, 12.9, 12.8], "r²SCAN+rVV10": [13.0, 12.9, 12.8], "optB88-vdW": [13.0, 12.9, 12.8], "RPBE": [13.0, 13.0, 12.9], "range": [0.0, 0.1, 0.1], "range_without_RPBE": [0.0, 0.0, 0.0]}}}, "in_rev-vdW-DF2": {"apart": {"Ti(HI)N*": "Ti to 1 N and 4 Ti; N to 1 Ti", "TiN*": "Ti to 1 N and 4 Ti; N to 1 Ti", "HI*": "I to 1 Ti"}, "along_the_path": {"before": {"eV_against_the_top_on_the_structures_mesh": -0.09, "parting_Ti1–I2_Å": 2.88, "bonded": "Ti to 1 N and 4 Ti; N to 1 Ti"}, "top": {"eV_against_the_top_on_the_structures_mesh": 0.0, "parting_Ti1–I2_Å": 3.37, "bonded": "Ti to 1 N and 4 Ti; N to 1 Ti"}, "after": {"eV_against_the_top_on_the_structures_mesh": -0.06, "parting_Ti1–I2_Å": 4.1, "bonded": "Ti to 1 N and 4 Ti; I to 1 Ti; N to 1 Ti"}}, "at_the_top": {"bonds_to_the_slab_Å": {"Ti1–N(s)": [1.92], "Ti1–Ti(s)": [2.75, 3.0, 3.01, 3.11], "N4–Ti(s)": [1.91]}, "own_bonds_Å": {"Ti1–I2": 3.37, "I2–H3": 1.67, "Ti1–N4": 1.74}, "bader_charge_e": -0.19, "bader_charges_e": {"Ti1": 1.09, "I2": 0.04, "H3": -0.11, "N4": -1.22}, "work_function_eV": {"clean": 3.17, "with_it": 3.47}, "d_band_centre_of_the_bonded_atoms_when_clean_eV": 0.79, "largest_move_of_a_slab_atom_Å": 0.31, "wavenumbers_cm-1": "21i 18 45 66 184 208 264 313 338 538 808 1963", "structure_Å": "Ti1 0.00 0.00 1.95; I2 -2.46 -1.87 3.30; H3 -3.93 -1.78 4.08; N4 0.27 -1.71 2.02; Ti(s) -0.45 2.27 -0.13; Ti(s) 2.13 0.56 -0.08; Ti(s) -2.18 -0.31 -0.10; Ti(s) 0.41 -2.04 0.14; N(s) -0.02 0.12 0.03"}}, "notes": ["In rev-vdW-DF2, r²SCAN+rVV10, optB88-vdW, RPBE the top lies below the reactants or the products, so the barrier is only the rise to the higher of those."], "run_times": ["a search for a fragment's poses with the learned potential PET-MAD (100 atoms): 443 s on 16 vCPUs (AMD EPYC).", "a search for a step's saddles with the learned potential PET-MAD (100 atoms): 1,206 s on 16 vCPUs (AMD EPYC).", "rev-vdW-DF2 search for a saddle and its ends in our DFT code, with the learned potential PET-MAD choosing the steps, 2 runs (100 atoms): 270 to 4,927 s each on 16 vCPUs (AMD EPYC, Intel Xeon).", "rev-vdW-DF2 relaxation of a slab in our DFT code (96 atoms): 72 s on 16 vCPUs (Intel Xeon).", "rev-vdW-DF2 single point on a slab in our DFT code, with a search for lower electronic states, 3 runs (96 to 100 atoms): 53 to 1,275 s each on 16 vCPUs (AMD EPYC, Intel Xeon).", "r²SCAN+rVV10 single point on a slab in our DFT code, with a search for lower electronic states, 2 runs (96 to 100 atoms): 141 to 246 s each on 16 vCPUs (AMD EPYC, Intel Xeon).", "optB88-vdW single point on a slab in our DFT code, with a search for lower electronic states, 2 runs (96 to 100 atoms): 53 to 168 s each on 16 vCPUs (AMD EPYC, Intel Xeon).", "RPBE single point on a slab in our DFT code, with a search for lower electronic states, 2 runs (96 to 100 atoms): 41 to 125 s each on 16 vCPUs (AMD EPYC, Intel Xeon).", "searches for saddles and their ends with a learned potential, and not DFT (100 atoms): 34 s on one shared H100.", "rev-vdW-DF2 force constants of an adsorbate by finite differences in our DFT code (100 atoms): 375 s on 16 vCPUs (AMD EPYC)."]}